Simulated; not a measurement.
{"formula": "Fe2CoGa", "space_group": "F-43m", "property": "relaxed structure and ground state", "method": {"name": "AM05", "program": "VASP 6.6.1", "in_general": "The crystal is relaxed with density functional theory in VASP, a plane-wave PAW code, using AM05, a GGA functional, with spin. DFT starts from a learned potential's guess (PET-MAD or PET-OMat) where that lies near the starting structure, and from the starting structure too where the guess goes far. A few collinear magnetic orders are tried wherever a moment survives, and the relaxation keeps the starting symmetry unless such an order lowers it. All this is at 0 K, for perfectly ordered crystals, without zero-point energy, spin–orbit coupling, a Hubbard U or long-range dispersion forces. VASP gives the energies, forces and stresses, and our own optimiser moves the atoms and the cell, with the stress corrected for the finite cutoff."}, "structure": {"cell": {"a": 5.632}, "sites": [["Fe", "4a", 0, 0, 0], ["Fe", "4c", 0.25, 0.25, 0.25], ["Co", "4b", 0.5, 0.5, 0.5], ["Ga", "4d", 0.75, 0.75, 0.75]], "relaxed_in": "AM05", "starting_structure": "a calculated one from the Materials Project", "before_relaxation": {"space_group": "F-43m", "cell": {"a": 5.711}, "sites": [["Fe", "4a", 0, 0, 0], ["Fe", "4c", 0.25, 0.25, 0.25], ["Co", "4b", 0.5, 0.5, 0.5], ["Ga", "4d", 0.75, 0.75, 0.75]]}}, "values": {"volume_Å3_per_atom": 11.16, "density_g_per_cm3": 8.94, "formation_energy_eV_per_atom": -0.155, "band_gap_eV": 0.0, "magnetic_order": "ferromagnetic", "net_spin_moment_μB_per_formula_unit": 4.99, "largest_atomic_spin_moment_μB": 2.54}, "notes_on_the_results": {"notes": ["Relaxed Fe₂CoGa: space group F-43m, 4 atoms in the primitive cell, 11.16 Å³ per atom, 8.94 g/cm³", "Neighbours: Fe1 has 4 Fe at 2.44 Å, 4 Ga at 2.44 Å and 6 Co at 2.82 Å. Fe2 has 4 Co at 2.44 Å, 4 Fe at 2.44 Å and 6 Ga at 2.82 Å. Co has 10 Fe (4 at 2.44 and 6 at 2.82 Å) and 4 Ga at 2.44 Å. Ga has 4 Co at 2.44 Å and 10 Fe (4 at 2.44 and 6 at 2.82 Å). The shortest Co–Co distance is 3.98 Å and Ga–Ga 3.98 Å.", "Formation energy: −0.155 eV per atom, from hcp Fe (space group P6_3/mmc, antiferromagnetic in AM05, unlike the real metal; AM05 puts this form 46 meV per atom lower than bcc Fe), ferromagnetic hcp Co (space group P6_3/mmc) and α-Ga (space group Cmce).", "Magnetism: ferromagnetic, with a net moment of 4.99 μB per formula unit (μ₀M = 1.302 T). The moments within atomic spheres, whose radii are about 0.4 of each atom's shortest bond and so grow with it, are Fe1 1.54, Fe2 2.54, Co 1.05, Ga −0.04 μB.", "This is the lowest state found from 17 collinear starts. On the structure relaxed from parallel spins, rougher runs with fewer k-points give the states these energies in meV per Fe or Co atom, by the share of pairs that are opposed: parallel, 0; 1/4 of Fe1–Fe2 at 2.44 Å and 1/3 of Co–Fe1 at 2.82 Å (0.8 μB on Co), +80; 1/4 of Fe1–Fe2 at 2.44 Å and half of Co–Fe1 at 2.82 Å (0.7 μB on Co), +86. With each relaxed and with the full k-points, the best other state lies 84 meV per Fe or Co atom higher. The list leaves out further states, from +119 up.", "Band gap (AM05): none, so it is a metal. The density of states at the Fermi level, averaged over about 0.1 eV, is 0.76 per eV per atom. Its spin polarisation is 49%, in favour of the minority spin."]}, "run_times": {"this_calculation": ["The learned potential PET-OMat, first guess at the structure, which DFT may not use (4 atoms): 11 s on 4 vCPUs (AMD EPYC).", "VASP, AM05 single point, 19 runs: from 11 s (4 atoms, 8×8×8 k-mesh, light settings) to 19 min (8 atoms, 256 k-points, spin-polarised, light settings) on 16 vCPUs, summing to 58 min.", "VASP, AM05 single point (16 atoms, 128 k-points, spin-polarised, light settings): 7.1 min on 32 vCPUs (AMD EPYC).", "The learned potential PET-OMat, finite-difference Hessian to precondition DFT's relaxation, 6 runs: from 7 s (4 atoms) to 8 s (8 atoms) on 4 vCPUs (Intel Xeon), summing to 45 s.", "VASP, AM05 relaxation, 6 runs (spin-polarised): from 59 s (4 atoms, 432 k-points, 2 steps) to 6.5 min (8 atoms, 500 k-points, 3 steps) on 16 vCPUs, summing to 21 min.", "VASP, AM05 single point with band energies (4 atoms, 14×14×14 k-mesh, bands at 96 k-points, spin-polarised): 85 s on 16 vCPUs (AMD EPYC).", "Together these used 25 vCPU-hours."]}}